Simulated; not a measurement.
{"material": "amorphous Al₃₆La₃₂Si₃₂ oxynitride with 32% N", "family": "silicate glasses and oxynitrides", "design": {"base": "Al", "second": "La", "second_percent": 32, "third": "Si", "third_percent": 32, "fourth": null, "fourth_percent": 0, "nitrogen": 32}, "nominal_atomic_percent": {"Al": 14.81, "La": 13.16, "N": 18.84, "O": 40.03, "Si": 13.16}, "method": "One cell of this glass, which learned potentials quenched from the melt and DFT then relaxed. One cell's values scatter about the glass's. Springs kept the hot anions from pairing. So fast a quench leaves more disorder than a real glass has, and the composition may really crystallise or unmix. VASP then calculated the cells in r²SCAN+rVV10 at one k-point, without spin. A cell counts as relaxed if no force is over 0.15 eV/Å. A learned potential proposes how the ions follow a strain or a field, and directions in which it slides are pinned. That can leave one cell's modulus a fifth too high. The moduli are Voigt's averages, an upper bound. Neighbours are counted within 1.32 times the cation's usual distance to its three nearest anions, and their means are over the cations. The mean bond length averages each kind of bond's median. The formation energy is from the elements' crystals and molecules, whose runs had their own cutoff and k-meshes, with no correction. The electrons' responses are plain r²SCAN's. The spectrum is of independent electrons on a finer mesh, with the empty bands raised by HSE06's shift. Tauc's line is fitted where α is 30,000 to 200,000 per cm, and no gap is given where it ends well below the cells' lowest transitions. The index is at 633 nm, from ε∞ in a finite field, with that spectrum's dispersion.", "check_against_measurements": {"summary": "Against measurements on dense films and bulk glasses of oxides and oxynitrides, this method's mean error, and its root-mean-square error in a change, were: density 1% low and 5% (45 cases); Young's modulus 18% low and 21% (29 cases); index 1% high and 3% (34 cases); dielectric constant κ 3% low and 37% (76 cases); Tauc gap 13% low and 23% (31 cases, and 1 with no value). Over amorphous materials of all sorts, they were 1% high and 2% for 50 bond lengths, and 1% high and 13% for 53 coordination numbers. No formation energy or thermal conductivity was compared.", "properties": {"density": {"bar": "met", "least_change_taken_as_resolved": "12%"}, "Young's modulus": {"bar": "missed, with an error in a change of 21% (23% among films), against a bar of 11% and 64% for predicting no change", "least_change_taken_as_resolved": "26%"}, "refractive index": {"bar": "missed, with an error in a change of 4.1% among films, against a bar of 3.5% and 19% for predicting no change", "least_change_taken_as_resolved": "7%"}, "dielectric constant κ": {"bar": "missed, with an error in a change of 37% (45% among films), against a bar of 15% and 90% for predicting no change", "least_change_taken_as_resolved": "45%"}, "Tauc gap": {"bar": "missed, with an error in a change of 23%, against a bar of 9% and 39% for predicting no change", "least_change_taken_as_resolved": "26%"}, "mean bond length": {"bar": "missed, with an error in a change of 2.7% among films, against a bar of 2% and 22% for predicting no change", "least_change_taken_as_resolved": "4%"}, "mean coordination number": {"bar": "missed, with an error in a change of 13% (15% among films), against a bar of 10% and 69% for predicting no change", "least_change_taken_as_resolved": "17%"}}}, "atoms_in_the_cell": {"Al": 15, "La": 14, "N": 19, "O": 41, "Si": 13}, "density_g_per_cm3": 4.285, "youngs_modulus_gpa": 93.372, "mean_coordination": 4.952, "mean_bond_length_angstrom": 2.102, "formation_energy_ev_per_atom": -2.716, "bulk_modulus_gpa": 86.953, "shear_modulus_gpa": 35.34, "failures": [], "structure_from_the_learned_potential": {"cubic_cell_side_angstrom": 11.218, "positions_angstrom": {"Al": [[2.818, 3.811, 8.405], [2.131, 5.53, 1.32], [9.762, 7.351, 8.556], [1.403, 2.785, 2.635], [4.73, 10.004, 3.822], [7.596, 8.944, 7.08], [2.096, 10.946, 5.525], [10.488, 6.989, 1.396], [0.149, 8.585, 6.469], [4.844, 5.415, 3.03], [1.696, 8.875, 8.62], [8.651, 2.531, 5.497], [3.362, 6.504, 9.607], [5.551, 3.891, 5.084], [5.217, 0.622, 5.567]], "La": [[7.745, 7.747, 2.915], [7.907, 9.724, 10.756], [0.259, 0.484, 9.096], [10.726, 3.644, 7.843], [7.41, 6.041, 10.683], [7.704, 4.122, 2.534], [9.61, 1.506, 1.182], [2.659, 6.185, 6.36], [10.608, 9.859, 3.269], [5.148, 1.539, 2.243], [4.494, 8.092, 1.112], [7.892, 5.621, 6.397], [3.954, 0.444, 9.905], [10.847, 5.486, 4.11]], "N": [[5.886, 1.04, 7.235], [0.886, 10.7, 1.477], [1.921, 3.856, 6.813], [7.586, 1.747, 2.507], [8.915, 0.791, 4.812], [4.25, 2.408, 5.552], [8.235, 10.718, 7.284], [8.431, 10.292, 2.504], [3.926, 10.531, 5.483], [5.303, 5.793, 4.808], [5.778, 3.931, 6.999], [1.546, 9.963, 10.057], [3.958, 5.184, 8.568], [4.194, 7.902, 6.228], [1.796, 9.555, 6.771], [3.805, 10.321, 2.248], [6.244, 3.941, 9.75], [3.932, 9.702, 8.353], [6.118, 0.022, 4.081]], "O": [[8.367, 2.276, 7.257], [11.046, 8.377, 0.517], [1.765, 1.362, 5.867], [10.945, 2.541, 10.528], [5.639, 1.7, 11.19], [2.09, 1.673, 10.437], [10.167, 7.659, 3.033], [1.597, 10.608, 3.909], [9.8, 5.584, 8.322], [8.055, 3.081, 0.187], [2.818, 6.443, 0.031], [1.961, 3.514, 4.155], [5.228, 3.697, 3.212], [5.362, 9.898, 10.574], [7.496, 1.252, 9.476], [5.236, 8.294, 3.679], [10.243, 10.709, 10.794], [10.324, 9.798, 5.695], [6.849, 8.038, 5.656], [8.89, 7.77, 7.092], [8.559, 5.795, 4.103], [1.53, 4.076, 9.583], [8.983, 6.098, 1.212], [3.272, 5.937, 2.572], [6.622, 8.942, 8.547], [1.821, 3.697, 1.009], [10.889, 2.811, 2.556], [6.072, 5.934, 1.877], [2.511, 1.432, 2.45], [9.862, 3.846, 5.707], [6.625, 6.096, 8.32], [2.248, 7.234, 8.495], [0.533, 5.881, 1.859], [0.486, 7.063, 5.658], [3.815, 2.336, 8.348], [11.139, 8.442, 8.238], [10.586, 0.841, 7.059], [6.852, 8.168, 0.777], [4.779, 7.536, 9.932], [8.829, 7.783, 9.954], [7.286, 3.444, 4.868]], "Si": [[9.518, 11.165, 6.205], [1.272, 3.015, 10.787], [5.373, 7.461, 5.161], [3.593, 9.368, 6.731], [2.245, 11.01, 2.419], [5.164, 8.957, 9.219], [2.447, 2.791, 5.573], [6.842, 2.562, 10.432], [7.491, 0.996, 7.819], [0.419, 9.832, 0.118], [7.76, 0.346, 3.484], [5.619, 4.807, 8.45], [4.973, 2.476, 7.181]]}}, "structure_relaxed_by_dft": {"cubic_cell_side_angstrom": 11.211, "positions_angstrom": {"Al": [[2.815, 3.786, 8.426], [2.139, 5.534, 1.329], [9.757, 7.36, 8.55], [1.408, 2.795, 2.655], [4.721, 9.996, 3.805], [7.6, 8.94, 7.08], [2.084, 10.924, 5.499], [10.5, 6.991, 1.403], [0.149, 8.575, 6.471], [4.86, 5.413, 3.022], [1.707, 8.886, 8.611], [8.654, 2.522, 5.499], [3.347, 6.499, 9.609], [5.551, 3.881, 5.078], [5.21, 0.619, 5.56]], "La": [[7.742, 7.732, 2.914], [7.891, 9.725, 10.771], [0.219, 0.488, 9.1], [10.715, 3.656, 7.843], [7.426, 6.026, 10.668], [7.706, 4.135, 2.541], [9.6, 1.505, 1.182], [2.655, 6.147, 6.387], [10.592, 9.876, 3.257], [5.144, 1.535, 2.241], [4.496, 8.077, 1.113], [7.879, 5.613, 6.391], [3.917, 0.426, 9.905], [10.845, 5.496, 4.12]], "N": [[5.897, 1.041, 7.221], [0.871, 10.731, 1.47], [1.918, 3.809, 6.827], [7.586, 1.739, 2.506], [8.908, 0.78, 4.814], [4.242, 2.395, 5.549], [8.253, 10.713, 7.292], [8.411, 10.274, 2.496], [3.925, 10.521, 5.476], [5.362, 5.793, 4.786], [5.76, 3.943, 6.984], [1.541, 9.984, 10.045], [3.949, 5.171, 8.581], [4.154, 7.882, 6.181], [1.788, 9.548, 6.757], [3.807, 10.32, 2.224], [6.261, 3.945, 9.729], [3.906, 9.664, 8.346], [6.113, 0.017, 4.075]], "O": [[8.374, 2.275, 7.262], [11.068, 8.367, 0.516], [1.734, 1.361, 5.719], [10.924, 2.557, 10.54], [5.617, 1.7, 11.176], [2.087, 1.693, 10.443], [10.167, 7.674, 3.03], [1.619, 10.512, 3.889], [9.77, 5.588, 8.336], [8.031, 3.094, 0.206], [2.799, 6.459, 0.035], [1.974, 3.578, 4.147], [5.223, 3.691, 3.218], [5.344, 9.892, 10.566], [7.496, 1.246, 9.485], [5.241, 8.289, 3.659], [10.216, 10.692, 10.799], [10.327, 9.788, 5.689], [6.837, 8.047, 5.66], [8.897, 7.768, 7.075], [8.571, 5.794, 4.105], [1.52, 4.091, 9.588], [8.997, 6.094, 1.217], [3.3, 5.962, 2.555], [6.61, 8.947, 8.53], [1.818, 3.703, 1.025], [10.883, 2.796, 2.567], [6.086, 5.91, 1.857], [2.503, 1.431, 2.498], [9.857, 3.85, 5.71], [6.606, 6.11, 8.306], [2.239, 7.233, 8.492], [0.546, 5.882, 1.883], [0.497, 7.032, 5.685], [3.829, 2.326, 8.356], [11.134, 8.441, 8.238], [10.609, 0.85, 7.04], [6.843, 8.158, 0.777], [4.774, 7.521, 9.929], [8.819, 7.804, 9.944], [7.288, 3.431, 4.873]], "Si": [[9.528, 11.16, 6.201], [1.26, 3.032, 10.794], [5.369, 7.457, 5.146], [3.577, 9.352, 6.714], [2.244, 10.998, 2.413], [5.155, 8.943, 9.211], [2.448, 2.79, 5.551], [6.828, 2.565, 10.427], [7.496, 0.989, 7.818], [0.423, 9.837, 0.12], [7.751, 0.337, 3.486], [5.611, 4.808, 8.443], [4.975, 2.473, 7.177]]}}, "run_times": ["melt and quench on the learned potential PET-MAD-S 1.6 (with VASP's single points, to correct its pressure), 6 runs (95 to 102 atoms): 8,487 to 10,216 s each on 4 vCPUs (AMD EPYC).", "r²SCAN+rVV10 relaxation in VASP, 6 runs (95 to 102 atoms): 364 to 835 s each on 16 vCPUs (AMD EPYC, Intel Xeon).", "r²SCAN response to a field in VASP, 4 runs (95 to 102 atoms): 1,092 to 3,473 s each on 16 vCPUs (AMD EPYC, Intel Xeon).", "r²SCAN+rVV10 force constants in VASP, 4 runs (95 to 102 atoms): 632 to 1,980 s each on 16 vCPUs (AMD EPYC, Intel Xeon).", "r²SCAN+rVV10 elastic constants in VASP, 6 runs (95 to 102 atoms): 1,149 to 2,551 s each on 16 vCPUs (AMD EPYC, Intel Xeon).", "HSE06 levels in VASP, 4 runs (95 to 102 atoms): 134 to 409 s each on 16 vCPUs (AMD EPYC, Intel Xeon).", "r²SCAN optical spectrum in VASP, 4 runs (95 to 102 atoms): 988 to 1,803 s each on 16 vCPUs (AMD EPYC)."]}